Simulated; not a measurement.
{"formula": "Pb4GeTeS4", "space_group": "R3m", "property": "refractive index and optical absorption", "method": {"name": "r²SCAN with spin–orbit coupling, by independent particles, with the shift that would give HSE06's gap without the coupling, and without excitons, local fields or phonons", "program": "dft", "known_error": "In our tests it missed 15 measured gaps of compounds of Tl, Pb or Bi by 0.4 eV on average, mostly too low, and eight refractive indices were 4% too high."}, "notes": ["Each transition is smeared by 0.1 eV, which limits how well an onset is placed.", "The remaining notes are on the crystal's structure and ground state.", "The ground state's two gaps alone don't show whether spin–orbit coupling has inverted the bands.", "Without spin–orbit coupling, the gap in r²SCAN+rVV10 of a compound of Pb, Bi or Po can be far wider than the real one, as it is in PbTe and Bi₂Te₃.", "With spin–orbit coupling a gap in r²SCAN+rVV10 is usually too narrow, unless the bands are inverted, so it needn't be nearer the real one than the gap without."], "caution": "Some of these results are doubtful; see the notes after them.", "structure": {"cell": {"a": 4.194, "c": 52.036}, "sites": [["Pb", "3a", 0, 0, 0], ["Pb", "3a", 0, 0, 0.1995], ["Pb", "3a", 0, 0, 0.3997], ["Pb", "3a", 0, 0, 0.7996], ["Ge", "3a", 0, 0, 0.5928], ["Te", "3a", 0, 0, 0.29], ["S", "3a", 0, 0, 0.0965], ["S", "3a", 0, 0, 0.4964], ["S", "3a", 0, 0, 0.6966], ["S", "3a", 0, 0, 0.8962]], "relaxed_in": "r²SCAN+rVV10", "starting_structure": "a calculated one, made by putting other elements into a structure from the Materials Project or the Crystallography Open Database and relaxing it with the learned potential PET-OMat"}, "values": {"refractive_index_at_long_wavelengths": 4.59, "electronic_permittivity": 21.0, "refractive_index_at_589_nm": 4.91, "refractive_index_at_589_nm_by_polarisation": {"across c": 4.83, "along c": 5.08}, "birefringence_at_long_wavelengths": 0.096, "birefringence_at_589_nm": 0.248, "abbe_number": null, "onset_of_direct_absorption_at_1_per_μm_eV": 0.53, "onset_above_band_gap_eV": 0.05, "onset_of_direct_absorption_at_10_per_μm_eV": 1.27, "direct_absorption_at_589_nm_per_μm": 39, "efficiency_of_an_ideal_solar_cell_0.5_μm_thick_by_direct_absorption_percent": 13.8}, "ground_state": {"method": "r²SCAN+rVV10", "program": "dft", "energy_above_hull_meV_per_atom": 52, "magnetic_order": "none"}, "notes_on_the_results": {"notes": ["Every transition is moved up by 0.17 eV, which without the coupling would make the least direct gap 0.88 eV, as in HSE06. The coupling narrows r²SCAN's least direct gap by 0.39 eV, to 0.32 eV, which the shift makes 0.49 eV. It narrows r²SCAN's band gap by 0.39 eV, and the same change turns the 0.88 eV in HSE06 into 0.49 eV.", "The polarisations' onsets lie close together: their spread, from where one reaches 1 per μm to where all do, is 0.01 eV.", "Up to 7 eV, the mean ε₂, smoothed by 0.1 eV, has a peak of 32 at 2.9 eV.", "Light of 589 nm lies above the direct gap, so the index there is the real part of a complex one, which we haven't tested and which can change fast with the wavelength. The mean index rises by 0.0320 from 656 to 486 nm, for an Abbe number of 122.1, which doesn't count, since the crystal absorbs at or near those wavelengths.", "Sunlight (AM1.5G) offers 66.8 mA/cm² above the band gap of 0.49 eV, of which a film 500 nm thick on a mirror, with no reflection at its front, absorbs 64.7. With only the radiative loss of a perfect absorber with that gap, a film's efficiency would be 13.8%.", "Without the coupling, by the same functional and shift, absorption would reach 1 per μm at 1.08 eV, which is 0.20 eV above its band gap of 0.88 eV; at 589 nm the absorption would be 25 per μm and the index 5.37; a film's efficiency would be 25.0%.", "The coupling could be strong enough here to have inverted the bands, which this crystal's symmetry wouldn't show. If it has, this isn't an ordinary insulator's spectrum."]}, "run_times": {"this_property": ["r²SCAN single point, 2 runs (10 atoms): 20 s (49 k-points) and 40 s (196 k-points) on 4 vCPUs (Intel Xeon).", "r²SCAN single point with band energies, 2 runs (10 atoms, 49 k-points): 27 s (bands at 8 k-points) and 44 s (bands at 30 k-points) on 4 vCPUs (Intel Xeon).", "HSE06 single point with band energies (10 atoms, 64 k-points, bands at 2 k-points): 41 s on 16 vCPUs (Intel Xeon).", "r²SCAN+SOC single point with band energies (10 atoms, 49 k-points, with a search for the band edges over many further k-points): 21 s on 16 vCPUs (Intel Xeon).", "r²SCAN+SOC ground state and band symmetries (10 atoms, 6×6×6 k-mesh): 2.1 min on 16 vCPUs (Intel Xeon).", "r²SCAN+SOC single point with independent-particle optics (10 atoms, 169 k-points, 4,563-point k-mesh for the optics, 206 bands): 7.1 min on 16 vCPUs (AMD EPYC).", "r²SCAN single point with independent-particle optics (10 atoms, 169 k-points, 4,563-point k-mesh for the optics, 103 bands): 97 s on 16 vCPUs (AMD EPYC).", "r²SCAN single point with independent-particle optics (10 atoms, 100 k-points, 103 bands, k·p interpolation between the k-points): 61 s on 4 vCPUs (Intel Xeon).", "Together these used 3.4 vCPU-hours."]}}